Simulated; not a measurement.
{"formula": "MgCdSe2", "space_group": "P-4m2", "property": "point defect", "of": {"defect": "Eu on Cd's site"}, "method": {"name": "HSE06 supercell at one k-point, with the atoms held where r²SCAN+rVV10 left them after a search in PBEsol, and corrected for its size", "program": "VASP 6.6.1, with our DFT code for the band gap and the permittivities, and pydefect 0.10.1 for the correction", "known_error": "Levels of a 4f shell weren't checked against measurement, but in r²SCAN Eu's lay 1.1 and 2.9 eV nearer the valence band, in two crystals, than an empirical model of spectra puts them."}, "notes": ["Charges from +1 to −1 were calculated, in a supercell of 48 atoms whose images lie 11.3 Å apart. There, at one k-point, VASP relaxed six defect structures with PBEsol, and then, with r²SCAN+rVV10, the best at each charge that the defect held. A relaxation stops, often at its first step in the second functional, once it is predicted to gain under 4 meV more in the first or 8 meV in the second, and that gain is counted. One that runs out of steps may have up to 50 meV left. The size correction (after Kumagai and Oba) uses a static permittivity of 7.9 to 8.1 by axis.", "Each charge's spin was set by Hund's rule.", "The remaining notes are on the crystal's structure and ground state.", "The gap in r²SCAN+rVV10 is typically 20 to 30% too narrow, by our tests."], "caution": "Some of these results are doubtful; see the notes after them.", "values": {"stable_charges": null, "transition_levels": null}, "structure": {"cell": {"a": 4.259, "c": 5.991}, "sites": [["Mg", "1a", 0, 0, 0], ["Cd", "1c", 0.5, 0.5, 0.5], ["Se", "2g", 0, 0.5, 0.2388]], "relaxed_in": "r²SCAN+rVV10", "starting_structure": "a calculated one, made by putting other elements into a structure from the Materials Project or the Crystallography Open Database and relaxing it with the learned potential PET-OMat"}, "ground_state": {"method": "r²SCAN+rVV10", "program": "our DFT code", "energy_above_hull_meV_per_atom": 14, "magnetic_order": "none"}, "notes_on_the_results": {"notes": ["VASP then ran HSE06 on two of the defect's structures and on the perfect cell, with the atoms held. Those are the states that were stable in r²SCAN or might become so, and the hybrid hasn't tested any other charge. The valence-band top is the perfect cell's highest level, moved by r²SCAN's step from its k-point to the true top, and the gap of 2.5 eV is HSE06's by our DFT code.", "Its levels in HSE06 aren't settled, since not every run finished soundly.", "Counting from the valence-band top, the study from r²SCAN+rVV10's energies, in the same gap, has (+1/0) at 0.80 eV.", "These further numbers aren't settled. HSE06 has only a state at a charge of 0, and so no level."]}, "run_times": {"this_property": ["Our DFT code, r²SCAN single point, 2 runs (4 atoms): 3 s (96 k-points) and 7 s (360 k-points) on 4 vCPUs (Intel Xeon).", "Our DFT code, r²SCAN single point with band energies, 3 runs (4 atoms): from 4 s (96 k-points, bands at 3 k-points) to 7 s (96 k-points, bands at 78 k-points) on 4 vCPUs (Intel Xeon), summing to 16 s.", "Our DFT code, HSE06 single point (4 atoms, 108 k-points): 14 s on 16 vCPUs (Intel Xeon).", "Our DFT code, r²SCAN DFPT Γ-point phonons, permittivity and Born charges with their ground state (4 atoms, 150 k-points, 600-point k-mesh for the field's response in a reduced basis): 3.1 min on 4 vCPUs (Intel Xeon).", "pydefect, finite-size charge corrections, 6 runs: 2 s each on 4 vCPUs, summing to 12 s.", "Its runs, timed or not, include those on the perfect crystal, and the semilocal search for the defect's structures."]}}